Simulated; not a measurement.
{"formula": "GeO2", "space_group": "Pbcn", "property": "point defect", "of": {"defect": "O vacancy"}, "method": {"name": "HSE06 supercell at one k-point, with the atoms held where r²SCAN left them after a search in PBEsol, and corrected for its size", "program": "VASP 6.6.1, with our DFT code for the band gap and the permittivities, and pydefect 0.10.1 for the correction", "known_error": "Seven anion vacancies' levels were 0.5 eV from measured ones on average."}, "notes": ["Charges from +2 to 0 were calculated, in a supercell of 96 atoms whose images lie 10.1 Å apart. There, at one mean-value k-point, away from Γ, VASP relaxed seven defect structures with PBEsol, and then, with r²SCAN, the best at each charge that the defect held. A relaxation stops, often at its first step in the second functional, once it is predicted to gain under 4 meV more in the first or 8 meV in the second, and that gain is counted. One that runs out of steps may have up to 50 meV left. The size correction (after Kumagai and Oba) uses a static permittivity of 12.0 to 13.7 by axis.", "The remaining notes are on the crystal's structure and ground state.", "The gap in r²SCAN is typically 20 to 30% too narrow, by our tests."], "caution": "Some of these results are doubtful; see the notes after them.", "structure": {"cell": {"a": 4.31, "b": 5.326, "c": 4.771}, "sites": [["Ge", "4c", 0, 0.1578, 0.25], ["O", "8d", 0.2319, 0.1133, 0.5794]], "relaxed_in": "r²SCAN", "starting_structure": "a calculated one from the Materials Project"}, "values": {"host_band_gap_eV": 3.98, "stable_charges": [2, 0], "further_charges_may_be_stable": true, "transition_levels": [{"charges": "+2/0", "above_valence_band_eV": 2.86, "below_conduction_band_eV": 1.11}]}, "ground_state": {"method": "r²SCAN", "program": "our DFT code", "energy_above_hull_meV_per_atom": 36, "magnetic_order": "none"}, "notes_on_the_results": {"notes": ["VASP then ran HSE06 on three of the defect's structures and on the perfect cell, with the atoms held. Those are the states that were stable in r²SCAN or might become so, and the hybrid hasn't tested any other charge. The valence-band top is the perfect cell's highest level, moved by r²SCAN's step from its k-point to the true top, and the gap of 4.0 eV is HSE06's by our DFT code.", "As the Fermi level rises through the gap, the defect's charge goes from +2 to 0. (+2/0) lies 2.86 eV above the valence-band top and 1.11 eV below the conduction-band bottom. It takes more than one electron at once (negative U), and there the charge +1 lies 0.11 eV higher. No negative state was found to be stable in the gap.", "Counting from the valence-band top, the study from r²SCAN's energies, in the same gap, has (+2/0) at 2.79 eV.", "At a charge of +2, its 3 nearest Ge (at first 1.87 to 1.94 Å away) move about 0.25 Å outwards. At a charge of 0, its 3 nearest Ge (at first 1.87 to 1.94 Å away) move by up to 0.1 Å outwards and 0.2 Å inwards.", "No run was made at a negative charge, since the search stops where PBEsol shows no level of the defect's own for more electrons, so such a state isn't ruled out.", "HSE06 often makes so wide a gap too narrow, by a few tenths of an eV or, in the widest, by over 2 eV, so levels may lie further from one edge or both than is given, and one just inside the true gap may be missed.", "The remaining notes are on the crystal's structure and ground state.", "The crystal lies 36 meV per atom above another structure of this formula, one from the Materials Project in space group P4_2/mnm."]}, "run_times": {"this_property": ["Our DFT code, r²SCAN single point (12 atoms, 96 k-points): 5 s on 4 vCPUs (AMD EPYC).", "Our DFT code, HSE06 single point (12 atoms, 108 k-points): 21 s on 16 vCPUs (AMD EPYC).", "Our DFT code, r²SCAN single point with band energies (12 atoms, 216 k-points, bands at 4 k-points): 8 s on 4 vCPUs (AMD EPYC).", "Our DFT code, r²SCAN DFPT Γ-point phonons, permittivity and Born charges with their ground state (12 atoms, 150 k-points, further k-points of its own for the field's response): 25 s on 16 vCPUs (AMD EPYC).", "pydefect, finite-size charge corrections, 8 runs: 2 to 3 s each on 4 vCPUs, summing to 21 s.", "Its runs, timed or not, include those on the perfect crystal, and the semilocal search for the defect's structures."]}}